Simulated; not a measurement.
{"formula": "Sr2Mg12Sn7", "space_group": "P-3", "property": "orbital make-up of the electronic states", "method": {"name": "r²SCAN, with Löwdin's projections of the states", "program": "our DFT code", "known_error": "In our tests on 61 crystals, our DFT code and VASP agreed within 0.05 eV on a centre and 1 point on a share nine times in ten, but another choice of orbitals often changes a share by 10 to 60% of itself, and typically moves a centre by 0.1 eV, or by 0.3 for an early metal's d and 0.7 for a metal's p."}, "notes": ["Our DFT code projects the states on free atoms' orbitals, made orthogonal by Löwdin's method, and our own script averages over energy, so counts and shares are approximate.", "A shell's centre is the mean energy of the middle 80% of its filled states, over all its element's atoms, and its marks are the means around their 10% and 90% points. Its count includes its share of the bonds, so a formally empty shell has one too.", "Energies are from the Fermi level, and states are counted down to −17 eV. A shell may have gaps between its marks, so its centre is a mean and needn't be a level. Weight in a distant band can pull a mark far out, and the centre too.", "Densities of states are of both spins, and are converged to about 5%, except beside narrow peaks and in dips. Those at the Fermi level are averaged over about 0.1 eV, so beside a steep edge they take in its tail.", "The empty d shell of Sr is projected on for the shares, and not for the counts.", "The d shell of Sr is wide enough to take in part of the neighbours' states, so its weight at the Fermi level can be too high.", "These states are calculated without spin–orbit coupling, which would split Sn 5p."], "caution": "Some of these results are doubtful; see the notes after them.", "structure": {"cell": {"a": 11.663, "c": 4.597}, "sites": [["Sr", "2d", "1/3", "2/3", 0.2439], ["Mg", "6g", 0.0482, 0.4285, 0.7502], ["Mg", "6g", 0.1111, 0.2593, 0.2424], ["Sn", "1a", 0, 0, 0], ["Sn", "6g", 0.1227, 0.7061, 0.7434]], "relaxed_in": "r²SCAN", "starting_structure": "a calculated one from the Alexandria database"}, "values": {"filled_shells": {"Sn 5s": {"electrons_per_atom": 1.7, "centre_eV": -7.7, "lower_mark_eV": -8.7, "upper_mark_eV": -4.2}, "Sn 5p": {"electrons_per_atom": 4.5, "centre_eV": -2.38, "lower_mark_eV": -4.4, "upper_mark_eV": -0.8}}, "states_at_the_fermi_level_per_eV_per_atom": 0.12, "mean_states_per_eV_per_atom_in_ranges_from_the_fermi_level": {"−1.5 to 0 eV": 0.35, "−0.3 to 0 eV": 0.14, "0 to 0.3 eV": 0.08, "0 to 1.5 eV": 0.34}, "shares_at_the_fermi_level_percent": {"Sn 5p": 54, "Sr 4d": 5, "Sn 5s": 2, "the rest": 40}, "states_at_the_fermi_level_per_eV_per_atom_of_its_element": {"Sr 4d": 0.057, "Sn 5s": 0.005, "Sn 5p": 0.19}}, "ground_state": {"method": "r²SCAN", "program": "our DFT code", "energy_above_hull_meV_per_atom": 15, "magnetic_order": "none"}, "notes_on_the_results": {"notes": ["Within 1.5 eV of the Fermi level the density of states, per eV and atom and averaged over about 0.1 eV, is highest (0.62) at +0.90 eV. Within 1.5 eV of the Fermi level it is lowest (0.086) at +0.20 eV.", "The rest of the states lies in shells that aren't named, such as most elements' outer s, or in no orbital, as between the atoms. At the Fermi level it is so large that the named shells are a poor description. Most metals' empty p shells aren't projected on, so their neighbours' counts and shares take in part of that weight.", "The remaining notes are on the crystal's structure and ground state.", "Another structure of this formula, one built by analogy with a form of Sr₂Mg₁₂Pt₇, in space group P-6, lies 11 meV per atom below the crystal.", "The ground state's bands, in r²SCAN, touch or overlap only slightly, and that functional can close a real gap."]}, "run_times": {"this_property": ["Our DFT code, r²SCAN single point with density of states, 2 runs (21 atoms, 128 k-points, 686-point k-mesh for the density of states): 59 to 61 s each on 16 vCPUs (AMD EPYC).", "Of these, the runs added for the analysis of the shells (methods run: r²SCAN) used 16 vCPU-minutes.", "Of these, the runs added for the analysis of the Fermi level (methods run: r²SCAN) used 16 vCPU-minutes.", "A calculation may also rest on runs that weren't added for it."]}}